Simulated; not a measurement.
{"formula": "IrSi3P2", "space_group": "P1", "property": "electric field gradients and quadrupole couplings", "method": {"name": "r²SCAN", "program": "dft", "known_error": "These runs use's own PAW data, which differ from the ground state's."}, "notes": ["The gradients are for atoms at rest. Vzz is the tensor's principal value of largest size. A coupling is the size of eQVzz/h, for the isotope's tabulated quadrupole moment Q (Stone, IAEA, INDC(NDS)-0833, 2021). A site's number counts its element's sites in the structure's order.", "Spin–orbit coupling is left out, which can move the gradients at and beside Ir. In our tests it moved some heavy elements' by next to nothing, and Bi's in Bi₂Se₃ by over half."], "caution": "Some of these results are doubtful; see the notes after them.", "structure": {"cell": {"a": 5.12, "b": 5.512, "c": 7.581, "alpha": 94.83, "beta": 93.4, "gamma": 109.32}, "sites": [["Ir", "1a", 0, 0, 0], ["Ir", "1a", 0.1248, 0.2476, 0.3958], ["Si", "1a", 0.1921, 0.7263, 0.8242], ["Si", "1a", 0.339, 0.998, 0.2262], ["Si", "1a", 0.4796, 0.2811, 0.6398], ["Si", "1a", 0.6946, 0.6108, 0.0847], ["Si", "1a", 0.7762, 0.2468, 0.1703], ["Si", "1a", 0.8132, 0.8711, 0.4942], ["P", "1a", 0.3161, 0.3879, 0.8979], ["P", "1a", 0.4302, 0.6502, 0.3099], ["P", "1a", 0.6303, 0.965, 0.7504], ["P", "1a", 0.9207, 0.5218, 0.5714]], "relaxed_in": "r²SCAN", "starting_structure": "a calculated one from the Alexandria database"}, "values": {"sites": {"Ir1": {"Vzz_1e21_V_per_m2": 27.6, "asymmetry": 0.05, "Vzz_axis": "at 89° to its shortest bond (to Si)", "isotope": "191Ir", "quadrupole_coupling_size_MHz": 544, "highest_NQR_line_MHz": 272}, "Ir2": {"Vzz_1e21_V_per_m2": 23.7, "asymmetry": 0.13, "Vzz_axis": "at 38° to its shortest bond (to Si)", "isotope": "191Ir", "quadrupole_coupling_size_MHz": 468, "highest_NQR_line_MHz": 235}, "Si1": {"Vzz_1e21_V_per_m2": -4.25, "asymmetry": 0.37}, "Si2": {"Vzz_1e21_V_per_m2": -4.85, "asymmetry": 0.68}, "Si3": {"Vzz_1e21_V_per_m2": -3.42, "asymmetry": 0.83}, "Si4": {"Vzz_1e21_V_per_m2": -4.87, "asymmetry": 0.6}, "Si5": {"Vzz_1e21_V_per_m2": 7.53, "asymmetry": 0.36}, "Si6": {"Vzz_1e21_V_per_m2": -4.94, "asymmetry": 0.27}, "P1": {"Vzz_1e21_V_per_m2": 2.49, "asymmetry": 0.59}, "P2": {"Vzz_1e21_V_per_m2": -1.07, "asymmetry": 0.62}, "P3": {"Vzz_1e21_V_per_m2": 1.71, "asymmetry": 0.77}, "P4": {"Vzz_1e21_V_per_m2": -1.28, "asymmetry": 0.37}}}, "ground_state": {"method": "r²SCAN", "program": "dft", "energy_above_hull_meV_per_atom": 84, "magnetic_order": "none"}, "notes_on_the_results": {"notes": ["By Löwdin's projections in the DFT code, Ir1's d orbitals hold 8.08 electrons, and dxy + dx²−y² − (dxz + dyz)/2 − dz² is +0.05, with z along the axis of Vzz; Ir2's d orbitals hold 8.08 electrons, and dxy + dx²−y² − (dxz + dyz)/2 − dz² is +0.04, with z along the axis of Vzz. These counts move charge from anions to cations, so they compare only between sites with like neighbours, and to about 0.03 electron. A positive imbalance makes Vzz more positive, but uneven p orbitals, which aren't counted, often outweigh it.", "The gradient at Ir1 and Ir2 is less sure than the known error says.", "Where the asymmetry is near 1, Vzz's sign and axis say little.", "The remaining notes are on the crystal's structure and ground state.", "At its size, the gap in r²SCAN is typically 20 to 40% too narrow, by our tests, and can be under half the real one."]}, "run_times": {"this_property": ["r²SCAN single point with electric field gradients (12 atoms, 216 k-points): 71 s on 4 vCPUs (Intel Xeon).", "r²SCAN single point (12 atoms, 216 k-points): 16 s on 16 vCPUs (AMD EPYC).", "Together these used 9.0 vCPU-minutes."]}}